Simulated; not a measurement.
{"formula": "Ac2NSBr", "space_group": "C2/m", "property": "band gap", "method": {"name": "HSE06, without phonons or spin–orbit coupling, but for the values that name the coupling", "program": "dft", "known_error": "In our tests on 150 semiconductors to which it gave 1 to 4 eV, HSE06 missed the measured gap by 0.3 eV on average, and was up to about 1 eV too narrow in ionic ones."}, "notes": ["HSE06's band edges were sought on its k-mesh, at points where the ground state's bands lie at or near their edges, and where its own levels pointed to a narrower gap. So a place that symmetry doesn't fix is usually taken from those bands, and is only rough.", "The change that spin–orbit coupling makes to the gap is from HSE06 made self-consistent with it.", "Coordinates of k are in the reciprocal axes of the conventional cell."], "values": {"band_gap_eV": 2.11, "gap_type": "indirect", "valence_top_at": "near k = (0.03, 0.51, −0.02)", "conduction_bottom_at": "Γ", "least_direct_gap_eV": 2.81, "least_direct_gap_at": "Γ", "band_gap_with_spin_orbit_eV": 2.07, "least_direct_gap_with_spin_orbit_eV": 2.79}, "structure": {"cell": {"a": 16.102, "b": 4.218, "c": 9.346, "beta": 117.44}, "sites": [["Ac", "4i", 0.1148, 0, 0.1907], ["Ac", "4i", 0.3876, 0, 0.183], ["N", "4i", 0.0547, 0, 0.8951], ["S", "4i", 0.2608, 0, 0.8285], ["Br", "4i", 0.391, 0, 0.5468]], "relaxed_in": "r²SCAN+rVV10", "starting_structure": "a calculated one from the Alexandria database"}, "ground_state": {"method": "r²SCAN+rVV10", "program": "dft", "energy_above_hull_meV_per_atom": 23, "band_gap_eV": 1.5, "band_gap_with_spin_orbit_eV": 1.47, "magnetic_order": "none"}, "run_times": {"this_property": ["HSE06 single point with band energies (10 atoms, 60 k-points, bands at 5 k-points): 37 s on 32 vCPUs (Intel Xeon).", "HSE06 single point with band energies (10 atoms, 16 k-points, bands at 1 k-point): 14 s on 16 vCPUs (AMD EPYC).", "HSE06+SOC single point with band energies (10 atoms, 16 k-points, bands at 1 k-point): 8.2 min on 32 vCPUs (Intel Xeon).", "Together these used 4.8 vCPU-hours."]}}